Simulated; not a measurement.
{"formula": "La2Sn2O7", "space_group": "Fd-3m", "property": "surface energy and band edges", "of": {"face": "(1 1 1)", "terminations": ["3 O, with O at 0.28 Å beneath it as cut", "3 O, with LaSn3 at 0.49 Å beneath it as cut"]}, "method": {"name": "r²SCAN on a slab", "program": "dft"}, "notes": ["The cut breaks 8.0 La–O (2.32 to 2.63 Å) and 6.0 Sn–O (2.08 Å) bonds per nm², for the two new faces together.", "The slab's two sides differ, so its energy and stress are their means, and any pair of numbers is in the order of the terminations.", "The slab is bare and stoichiometric. A learned potential (PET-OMat) chose its cut.", "The values leave out spin–orbit coupling.", "The remaining notes are on the crystal's structure and ground state.", "The gap in r²SCAN is typically 20 to 30% too narrow, by our tests."], "caution": "Some of these results are doubtful; see the notes after them.", "values": {"mean_surface_energy_J_per_m2": null, "ionisation_energy_eV": null, "electron_affinity_eV": null}, "structure": {"origin_choice": 2, "cell": {"a": 10.728}, "sites": [["La", "16c", 0, 0, 0], ["Sn", "16d", 0.5, 0.5, 0.5], ["O", "8a", 0.125, 0.125, 0.125], ["O", "48f", 0.4201, 0.125, 0.125]], "relaxed_in": "r²SCAN", "starting_structure": "a calculated one from the Materials Project", "slab": {"atoms": 66, "thickness_A": 18.6, "surface_cell": {"a": 7.59, "b": 7.59, "gamma": 120.0}}}, "ground_state": {"method": "r²SCAN", "program": "dft", "energy_above_hull_meV_per_atom": 0, "magnetic_order": "none"}, "notes_on_the_results": {"notes": ["As cut, the slab has an electric field inside, from a polar cut or from charge that passes between its sides, and it wasn't relaxed. Another termination of this face needn't have one. Such a field tilts a slab's levels, and makes its energy depend on its thickness. So its figures are unreliable, and none is given as a value."], "on_the_method": {"known_error": "None applies, since it gives no value."}}, "run_times": {"this_property": ["The learned potential PET-OMat, first guess at the structure, which DFT may not use (22 atoms): 9 s on 4 vCPUs (AMD EPYC).", "The learned potential PET-OMat, screening and relaxations of candidate slabs, 5 runs: from 49 s (at most 128 atoms, 1 face) to 5.7 min (at most 128 atoms, 7 faces) on 16 vCPUs, summing to 13 min.", "r²SCAN single point, 16 runs: from 46 s (22 atoms, 704 k-points) to 39 min (176 atoms, 9 k-points, cell with vacuum) on 16 vCPUs, summing to 2.7 h.", "r²SCAN single point, 4 runs (22 atoms): from 14 s (36 k-points) to 26 s (90 k-points) on 4 vCPUs, summing to 78 s.", "r²SCAN single point, 6 runs (cell with vacuum): from 17 min (110 atoms, 32 k-points) to 2.8 h (176 atoms, 32 k-points) on 32 vCPUs (AMD EPYC), summing to 8.3 h.", "r²SCAN relaxation in a fixed cell, 5 runs (cell with vacuum): from 5.0 min (66 atoms, 6 k-points, 6 steps) to 82 min (110 atoms, 20 k-points, 9 steps) on 16 vCPUs (AMD EPYC), summing to 3.0 h.", "r²SCAN relaxation in a fixed cell (176 atoms, 15 k-points, cell with vacuum, 7 steps): 2.3 h on 32 vCPUs (AMD EPYC).", "r²SCAN single point with band energies (176 atoms, 32 k-points, bands at 15 k-points, cell with vacuum): 2.3 h on 32 vCPUs (AMD EPYC).", "r²SCAN single point with band energies, 2 runs (22 atoms, bands at 1 k-point): 5 s (3×3×3 k-mesh) and 6 s (16 k-points) on 4 vCPUs.", "HSE06 single point, 2 runs: 34 s (22 atoms, 16 k-points) and 2.3 h (66 atoms, 6 k-points, cell with vacuum) on 16 vCPUs (AMD EPYC).", "HSE06 single point, out of memory (110 atoms, 9 k-points, cell with vacuum): 70 s on 16 vCPUs (AMD EPYC).", "Together these used 547 vCPU-hours.", "These runs were for 6 cuts of its faces together."]}}